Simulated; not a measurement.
{"formula": "KH", "space_group": "Fm-3m", "property": "infrared spectrum", "method": {"name": "r²SCAN, from the harmonic vibrations at Γ and the Born charges", "program": "dft", "known_error": "In our tests of r²SCAN on 200 measured infrared and Raman lines of 41 crystals, half of the frequencies were within 1.6% and nine in ten within 7%, soft ones worst, but no intensity was compared with a measurement."}, "notes": ["By symmetry, the optical modes are T1u, seen in infrared spectra alone.", "The lines are at their harmonic, transverse frequencies. Stability away from Γ wasn't calculated. Intensities are areas, averaged over directions and for a mole of the formula as it's written. A relative one has the largest as 100. Only the main shares of the kinetic energy are given.", "The remaining notes are on the crystal's structure and ground state.", "The gap in r²SCAN is typically 20 to 30% too narrow, by our tests."], "caution": "The crystal's structure or ground state is in some doubt; see the notes after the results.", "values": {"infrared_active_lines": 1, "strongest_line_cm-1": 480, "its_intensity_km_per_mol": 2815, "total_intensity_km_per_mol": 2815, "highest_polar_longitudinal_frequency_cm-1": 798, "lines": [{"frequency_cm-1": 480, "symmetry": "T1u", "relative_intensity": 100, "raman_active": false, "kinetic_energy": "H 97%"}]}, "structure": {"cell": {"a": 5.658}, "sites": [["K", "4a", 0, 0, 0], ["H", "4b", 0.5, 0.5, 0.5]], "relaxed_in": "r²SCAN", "starting_structure": "a measured one from the Crystallography Open Database"}, "ground_state": {"method": "r²SCAN", "program": "dft", "energy_above_hull_meV_per_atom": 0, "magnetic_order": "none"}, "notes_on_the_results": {"notes": ["The Born charges, as means over directions and each element's atoms, are 0.97 for K and −0.97 for H. A flat surface's strongest phonon polariton, at which the permittivity is −1, lies at 723 cm⁻¹.", "The remaining notes are on the crystal's structure and ground state.", "Learned potentials relaxed some other structures of this formula and put them higher, and DFT didn't calculate them, so one may still be lower."]}, "run_times": {"this_property": ["r²SCAN DFPT Γ-point phonons, permittivity and Born charges with their ground state (2 atoms, 6×6×6 k-mesh, further k-points of its own for the field's response): 10 s on 4 vCPUs (Intel Xeon)."]}}